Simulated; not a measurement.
{"material": "amorphous TaYO₄ on SiGe₃", "family": "amorphous insulators on silicon, germanium and other cubic channels", "design": {"channel": "SiGe3", "host": "Ta", "guest": "Y", "share": 0.5, "nitrogen": 0}, "what": "band alignment of amorphous TaYO₄ and SiGe₃(001), as the mean of 10 stacks", "method": "A stack is periodic, with two abrupt interfaces on SiGe₃(001), and has no native oxide, interlayer, hydrogen or fixed charge. The insulator has just enough extra anions to take the electrons of the faces' cut bonds. The channel is an unstrained, ordered cell of eight atoms, and not a random alloy. The insulator was melted and quenched between the faces by the learned potential PET-MAD, with every mass set to 25 u, under restraints that keep the channel whole, its back bonds free of anions, the anions apart and the film unpolarised. Then r²SCAN relaxed it for up to about eight steps at one k-point, with the channel's inner planes held, and lined up the two sides by the potentials at their atoms. The insulator's edges are medians over 6 cells of the glass alone, which PET-MAD quenched and r²SCAN relaxed. They are from PBE0 with 1/ε∞ of exact exchange, in one snapshot of PET-MAD's zero-point and 300 K vibrations. The channel's edges are HSE06's at r²SCAN's lattice, with the valence edge raised as spin–orbit coupling raises r²SCAN's. The code is our DFT code, but for the channel's lattice and spin–orbit shift and the glass's ε∞, which are VASP's. The optical permittivity is from r²SCAN in VASP.", "check_against_measurements": {"summary": "This method failed its check, against internal photoemission from one group on 12 channels and photoemission from seven groups on silicon. Between channels, a change in the insulator's conduction edge over the channel's valence edge was 0.68 eV off (root mean square), where 0.5 was allowed and predicting no change gives 0.70. A change of insulator was 0.69 eV off for electrons, against 0.64, and 0.87 for holes, against 0.92. Without silica, both were about twice as far off as predicting no change. Against internal photoemission, the conduction edges of insulators other than silica lay 0.5 eV too low on silicon, on average, and 0.5 eV too high on germanium. Barriers for holes were 0.7 eV too high on average, and Al₂O₃'s and HfO₂'s on silicon 0.9 to 2.3 eV too high. Nine of the alloy channels weren't compared, SiGe among them. The channel's gap, which the barrier for electrons subtracts, is unchecked, as are the density, the permittivity and the bonds.", "properties": {}}, "caveats": ["The potential feels no long-range field, and it sets where the ions near the interface end up, and so the interface's dipole. Melting eight pairs again in r²SCAN moved their mean barriers by up to 0.7 eV, and the standard errors leave that out.", "A stack has a gap if r²SCAN gives it over 0.3 eV at its one k-point. The others are averaged in, and the mean is unsound if they are the majority.", "By our own rule, a cell is partly crystallised if its cations' strongest Bragg peak is over half a perfect crystal's. Glassy ones have 0.15 to 0.4 of it, and some lie between.", "The hybrid's gaps of these glasses can miss those of real films by about 2 eV either way. Silica's is 9.9 eV against a measured 8.9 (Afanas'ev and Stesmans, 2000)."], "percent_of_stacks_with_a_gap": 100.0, "channel_gap_ev": 0.817, "values": {"electron_barrier_ev": 1.85, "hole_barrier_ev": 3.262, "insulator_gap_ev": 5.93, "density_g_cm3": 6.546, "optical_permittivity": 3.909}, "standard_errors_of_sampling": {"electron_barrier_ev": 0.127, "hole_barrier_ev": 0.104, "insulator_gap_ev": 0.106, "density_g_cm3": 0.096, "optical_permittivity": 0.069}, "standard_deviation_between_stacks_ev": 0.264, "with_the_glass_edges_from": {"r2scan": {"electron_barrier_ev": 1.121, "hole_barrier_ev": 2.305}, "hse06": {"electron_barrier_ev": 1.496, "hole_barrier_ev": 2.994}, "dielectric_dependent_pbe0_at_rest": {"electron_barrier_ev": 1.921, "hole_barrier_ev": 3.429}}, "partly_crystallised_but_counted_with_the_rest": {"stacks": "0 of 10", "cells_of_the_glass": "0 of 6"}, "definitions": "The barrier for holes is the channel's valence edge less the insulator's, and that for electrons is the insulator's conduction edge less the channel's. By our own rule, the glass's valence edge passes over one filled level for every 20 anions, which in oxides usually puts it 0.2 to 0.7 eV under the highest, and with nitrogen can put it further. Its conduction edge passes over up to as many empty levels that are spread over fewer than ten atoms.", "run_times": ["r²SCAN and HSE06 on the channel's crystal in our DFT code (8 atoms): 227 s on 16 vCPUs (AMD EPYC).", "melt, quench and vibrations of the glass with PET-MAD, 6 runs (96 atoms): 1,339 to 1,531 s each on 4 vCPUs (AMD EPYC).", "r²SCAN relaxation of the glass in our DFT code, 6 runs (96 atoms): 94 to 526 s each on 16 vCPUs (AMD EPYC, Intel Xeon).", "levels of the glass in our DFT code, once with HSE06 and twice with dielectric-dependent PBE0, 6 runs (96 atoms): 187 to 313 s each on 16 vCPUs (AMD EPYC, Intel Xeon).", "melt and quench of the insulator on the channel with PET-MAD, 10 runs (218 atoms): 567 to 1,190 s each on 16 vCPUs (AMD EPYC, Intel Xeon).", "r²SCAN relaxation of the stack in our DFT code, 10 runs (218 atoms): 176 to 530 s each on 16 vCPUs (AMD EPYC, Intel Xeon)."]}